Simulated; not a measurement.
{"formula": "Ba2PtInO6", "space_group": "Fm-3m", "property": "Bader charges", "method": {"name": "r²SCAN, with Bader's analysis of the density", "program": "our DFT code", "known_error": "In our tests on over 100 crystals, our DFT code's and VASP's mean charges of an element differed by 0.01 e in the median, and by about 0.3 e at most, in perchlorates, where our DFT code's match a calculation with all the electrons."}, "notes": ["A Bader charge is not an oxidation state: in a salt it's usually smaller, and in an alloy it also counts how the atoms share the space.", "Our own script averages the atoms' charges, and gives any maximum of the density on a bond between two like atoms of a non-metal or metalloid to those atoms.", "Electrons between the atoms, as in an electride, count as an atom's unless the density has a maximum there.", "The values leave out spin–orbit coupling.", "The remaining notes are on the crystal's structure and ground state.", "Without a U, r²SCAN can turn an insulating oxide or halide with moments into a metal.", "The magnetic orders were compared without spin–orbit coupling, which is strong on Pt, and can change which is lowest.", "r²SCAN can give a metal moments that are too large, or that the real one lacks, and can choose the wrong order."], "caution": "The crystal's structure or ground state is in some doubt; see the notes after the results.", "structure": {"cell": {"a": 8.239}, "sites": [["Ba", "8c", 0.25, 0.25, 0.25], ["Pt", "4a", 0, 0, 0], ["In", "4b", 0.5, 0.5, 0.5], ["O", "24e", 0.2414, 0, 0]], "relaxed_in": "r²SCAN", "starting_structure": "a calculated one from the Alexandria database"}, "values": {"mean_charges_e": {"Ba": 1.59, "Pt": 1.81, "In": 2.04, "O": -1.17}, "mean_basin_volumes_Å3": {"Ba": 21.7, "Pt": 11.4, "In": 10.6, "O": 12.4}}, "ground_state": {"method": "r²SCAN", "program": "our DFT code", "energy_above_hull_meV_per_atom": 8, "magnetic_order": "ferromagnetic"}, "notes_on_the_results": {"notes": ["The remaining notes are on the crystal's structure and ground state.", "The Pt ions lie on a symmetry axis and, by a rough count from the net moment, may have their d level partly filled. Uniform strains that split it led to no clearly lower state, but no run started from a Jahn–Teller distortion that alternates from ion to ion. So r²SCAN could have missed a gap that needs such a distortion, or an order of the orbitals or charges.", "Spin–orbit coupling takes the ground state's largest spin moment from 0.32 to 0.12 μB."]}, "run_times": {"this_property": ["Our DFT code, r²SCAN single point with Bader charges (10 atoms, 1,024 k-points, spin-polarised): 32 s on 4 vCPUs (AMD EPYC)."]}}